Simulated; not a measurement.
{"formula": "Sr2CuO2Br2", "space_group": "I4/mmm", "property": "effective masses", "method": {"name": "r²SCAN+rVV10 without spin–orbit coupling or phonons, as the bare bands' conductivity masses, averaged over each edge's carriers at 300 K", "program": "The DFT code and BoltzTraP2 26.3.1", "known_error": "We have no test on magnets, whose masses depend strongly on the functional."}, "notes": ["A carrier's mass is the harmonic mean over directions.", "The distance to the next band is the least at one k-point, among the states within 0.1 eV of the edge.", "The moments are held in their order, which a real crystal may have lost at 300 K. Another order, even of nearly the same energy, can halve or double a heavy mass.", "Values are capped at 50 mₑ. A heavier mass is only rough, and the interpolation's noise can make it far too light.", "The remaining notes are on the crystal's structure and ground state.", "Without a U, the gap in r²SCAN+rVV10 of a compound with moments on an open d shell can be several times too narrow.", "r²SCAN+rVV10 can choose the wrong magnetic order, or give one to a crystal that really has none."], "caution": "Some of these results are doubtful; see the notes after them.", "structure": {"cell": {"a": 3.97, "c": 17.243}, "sites": [["Sr", "4e", 0, 0, 0.4033], ["Cu", "2a", 0, 0, 0], ["O", "4c", 0, 0.5, 0], ["Br", "4e", 0, 0, 0.1776]], "relaxed_in": "r²SCAN+rVV10", "starting_structure": "a calculated one from the Materials Project"}, "values": {"electron_mass_mₑ": 1.1, "electron_masses_by_direction_mₑ": {"in the ab plane": 0.75, "along c": "over 50"}, "electron_density_of_states_mass_mₑ": 2.3, "effective_density_of_conduction_states_at_300_K_per_cm3": 9e+19, "distance_to_the_next_conduction_band_of_its_spin_eV": 3.8, "hole_mass_mₑ": 0.59, "hole_masses_by_direction_mₑ": {"in the ab plane": 0.39, "along c": "over 50"}, "hole_density_of_states_mass_mₑ": 2.3, "effective_density_of_valence_states_at_300_K_per_cm3": 8.8e+19, "distance_to_the_next_valence_band_of_its_spin_eV": 0.68}, "ground_state": {"method": "r²SCAN+rVV10", "program": "dft", "energy_above_hull_meV_per_atom": 0, "magnetic_order": "antiferromagnetic"}, "notes_on_the_results": {"notes": ["Electrons: 0.75 mₑ in the ab plane and 350 along c, with a harmonic mean of 1.12. Their density-of-states mass, with all bands and valleys, is 2.34 mₑ. At the edge's own wavevector, the next band of its spin lies 4.05 eV higher. Among the states within 0.1 eV of the edge, that vertical distance falls to about 3.80 eV.", "Holes: 0.39 mₑ in the ab plane and 1100 along c, with a harmonic mean of 0.59. Their density-of-states mass, with all bands and valleys, is 2.30 mₑ. At the edge's own wavevector, the next band of its spin lies 1.06 eV lower. Among the states within 0.1 eV of the edge, that vertical distance falls to about 0.68 eV.", "The gap of these bands, 0.57 eV, is well under HSE06's, 2.69, but HSE06 can overstate the gaps of such compounds, so either may be the nearer.", "The magnetic cell is twice as large as the crystal's primitive cell. That folds the bands, so the next band can be the same one, brought from another wavevector."]}, "run_times": {"this_property": ["r²SCAN+rVV10 single point with band energies, 7 runs (14 atoms, 189 k-points, spin-polarised): from 10 s (bands at 1 k-point) to 40 s (bands at 320 k-points) on 16 vCPUs, summing to 3.2 min.", "BoltzTraP2, band interpolation and Boltzmann transport (14 atoms, 4 bands, 696 irreducible k-points): 23 s on 4 vCPUs (AMD EPYC).", "Together these used 54 vCPU-minutes."]}}